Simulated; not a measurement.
{"formula": "Cd", "space_group": "P6_3/mmc", "property": "sound speeds, the Debye temperature, and rough estimates of the thermal conductivity", "method": {"name": "Christoffel's equation for sound, starting from the crystal as relaxed in BLYP", "program": "dft", "in_general": "The elastic constants, from strained cells in the ground state's own method, give the speeds and the Debye temperature. Cahill's model gives the conductivity of a glass, and Slack's formula a rough one for the crystal, with no scattering calculated and the anharmonicity guessed from Poisson's ratio. In our test on 51 measured crystals, with r²SCAN's elastic constants, Slack's was typically off by a factor of 2.6, either way. The ground state's own program gives the stresses. Our own scripts fit the elastic constants to them, and apply the published formulas."}, "caution": "Some of these results are doubtful; see the notes after them.", "values": {"longitudinal_sound_speed_of_a_polycrystal_in_km/s": null, "shear_sound_speed_of_a_polycrystal_in_km/s": null, "Debye_mean_of_the_sound_speeds_in_km/s": null, "highest_sound_speed_in_any_direction_in_km/s": null, "lowest_sound_speed_in_any_direction_in_km/s": null, "acoustic_impedance_of_a_polycrystal_in_MRayl": null, "Debye_temperature_from_the_elastic_constants_in_K": null, "least_lattice_thermal_conductivity_at_300_K_by_Cahill's_model_in_W/(m_K)": null, "lattice_thermal_conductivity_at_300_K_by_Slack's_formula_in_W/(m_K)": null}, "structure": {"cell": {"a": 3.059, "c": 6.729}, "sites": [["Cd", "2c", "1/3", "2/3", 0.25]], "relaxed_in": "BLYP", "starting_structure": "a measured one from the Crystallography Open Database"}, "notes_on_the_results": {"notes": ["Sound, from the elastic constants by the DFT code's BLYP: there are no speeds to give.", "Stiffness: a strain of about 2% moves atoms by up to 0.73 Å, too far for the stresses to be taken as linear in it, so there are no reliable elastic constants. The crystal is very soft along that motion, or unstable. Atoms of the site Cd move furthest, one of them roughly along [1−10], under the strain ε₁ = +0.5%, ε₂ = +1.5%, ε₄ = +1.5%, ε₅ = −2.6%, ε₆ = +1.7% (x along a and y in the plane of a and b).", "A linear fit to the stresses all the same gives, in GPa, C₁₁ = −14.4, C₁₂ = 11.1, C₁₃ = 7.3, C₃₃ = 14.2, C₄₄ = 0.8 (atoms relaxed under strains of about 2%, x along a and y in the plane of a and b). By those the crystal would be mechanically unstable. These numbers may be far off, and don't count as results."]}, "run_times": {"this_calculation": ["BLYP relaxation in a fixed cell for the elastic constants, 2 runs (2 atoms, 8,748 k-points, 1 step): 4 to 5 s each on 4 vCPUs (AMD EPYC).", "BLYP relaxation in a fixed cell for the elastic constants, 2 runs (2 atoms, 8,748 k-points): 45 s (8 steps) and 59 s (11 steps) on 16 vCPUs (AMD EPYC).", "Together these used 28 vCPU-minutes."]}}